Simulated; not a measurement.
{"formula": "CuSCN", "space_group": "R3m", "property": "infrared spectrum", "method": {"name": "r²SCAN, from the harmonic vibrations at Γ and the Born charges", "program": "dft", "known_error": "In our tests of r²SCAN on 200 measured infrared and Raman lines of 41 crystals, half of the frequencies were within 1.6% and nine in ten within 7%, soft ones worst, but no intensity was compared with a measurement."}, "notes": ["By symmetry, the optical modes are 3A1 + 3E, seen in both Raman and infrared spectra.", "The lines are at their harmonic, transverse frequencies. Stability away from Γ wasn't calculated. Intensities are areas, averaged over directions and for a mole of the formula as it's written. A relative one has the largest as 100. Brackets give the direction of the field that is absorbed. Only the main shares of the kinetic energy are given. A line with no motion named may still stretch bonds.", "The remaining notes are on the crystal's structure and ground state.", "r²SCAN puts Cu's and Ag's filled d levels too high, so such a compound's gap is typically 0.6 to 1.1 eV too narrow, and can close."], "values": {"infrared_active_lines": 6, "strongest_line_cm-1": 2198, "its_intensity_km_per_mol": 341, "total_intensity_km_per_mol": 419, "highest_polar_longitudinal_frequency_cm-1": 2207, "lines": [{"frequency_cm-1": 119, "symmetry": "E (⊥ c)", "relative_intensity": 12, "raman_active": true, "kinetic_energy": "N 49%, Cu 30%, C 20%"}, {"frequency_cm-1": 203, "symmetry": "E (⊥ c)", "relative_intensity": 0, "raman_active": true, "kinetic_energy": "S 68%, Cu 17%", "motion": "turns SCN groups"}, {"frequency_cm-1": 275, "symmetry": "A1 (∥ c)", "relative_intensity": 1, "raman_active": true, "kinetic_energy": "Cu 47%, S 38%"}, {"frequency_cm-1": 426, "symmetry": "E (⊥ c)", "relative_intensity": 0, "raman_active": true, "kinetic_energy": "C 70%, N 24%", "motion": "bends SCN groups"}, {"frequency_cm-1": 782, "symmetry": "A1 (∥ c)", "relative_intensity": 9, "raman_active": true, "kinetic_energy": "N 39%, S 35%, C 25%", "motion": "stretches C–S"}, {"frequency_cm-1": 2198, "symmetry": "A1 (∥ c)", "relative_intensity": 100, "raman_active": true, "kinetic_energy": "C 58%, N 42%", "motion": "stretches C–N"}]}, "structure": {"cell": {"a": 3.788, "c": 16.378}, "sites": [["Cu", "3a", 0, 0, 0], ["C", "3a", 0, 0, 0.1861], ["N", "3a", 0, 0, 0.115], ["S", "3a", 0, 0, 0.2876]], "relaxed_in": "r²SCAN", "starting_structure": "a calculated one from the Materials Project"}, "ground_state": {"method": "r²SCAN", "program": "dft", "energy_above_hull_meV_per_atom": 286, "magnetic_order": "none"}, "notes_on_the_results": {"notes": ["The Born charges, as means over directions and each element's atoms, are 0.57 for Cu, 0.40 for C, −0.56 for N and −0.41 for S."]}, "run_times": {"this_property": ["r²SCAN DFPT Γ-point phonons, permittivity and Born charges with their ground state (4 atoms, 196 k-points, 256-point k-mesh for the field's response in a reduced basis): 2.8 min on 4 vCPUs (AMD EPYC)."]}}